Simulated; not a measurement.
{"fragment": "PF2", "formula": "PF2", "face": "RuAl(100)", "about": "Part of a network of reactions for the thermal atomic layer deposition of RuAl on itself. The slab was cut from the crystal at rev-vdW-DF2's lattice (a = 2.993 Å), and is 8.8 Å thick, with its lowest 57% of atoms held and Al outermost. In rev-vdW-DF2 it had the lowest surface energy of 8 endings of 5 low-index faces that aren't polar, each in its smallest cell, at chemical potentials midway between those of the film's equilibria with its two neighbouring solids. In rev-vdW-DF2's tests of this slab with Cl, CO and an adatom, a finer k-mesh than the energies' moved an energy of adsorption by up to 0.02 eV (0.9%), a wider cell (where the site was the same) by 0.02 eV (0.9%), and more held layers by 0.02 eV (1.2%), where the percentages are of those energies' mean size.", "method": "Plane-wave PAW DFT. rev-vdW-DF2 made the structures and vibrations, from starts that learned potentials proposed, and r²SCAN+rVV10, optB88-vdW and RPBE are single points on those structures. optB88-vdW is close kin to rev-vdW-DF2, so their agreement shows little, and RPBE has no dispersion, so it binds large fragments too weakly. A star marks what is adsorbed. Each fragment is alone in its cell on a clean face, where a film that grows is crowded and rough. Energies are electronic, with no zero-point energy unless they say so. The slab is Al48Ru36, with its lowest 48 atoms held, in a cell of 1.07 nm² by 25 Å, with a dipole correction. Its k-mesh is 2×2 shifted for structures and 3×3 for energies, which are extrapolated from a Gaussian smearing of 0.2 eV. Each energy had a search for lower electronic states. rev-vdW-DF2's also tested for a magnet, and the other methods have spin only where it found one. Free molecules and solids were relaxed in rev-vdW-DF2 too, in cells and meshes of their own, and each method has one cutoff for them and the slab. Atoms count as bonded within 1.22 times the sum of their covalent radii plus 0.1 Å, and hollows of different stacking aren't told apart. Wavenumbers are with the slab held still, so by the reduced mass the stretch of a bond to one of its atoms is too low, by up to about half where that atom is much the lighter.", "search": "The learned potential PET-MAD relaxed 112 starts, which were made by docking it at random sites. It then tried 64 changes to the lowest. Another learned potential relaxed 144 more starts. DFT relaxed 2 of the proposed structures.", "known_errors": ["Against 9 binding energies of H, O and small molecules on Ru, Rh and Ir, derived from measurements, the mean absolute error was 0.33 eV (29% of the mean size) in rev-vdW-DF2, 0.49 (43%) in r²SCAN+rVV10, 0.33 (29%) in optB88-vdW and 0.29 (25%) in RPBE. In rev-vdW-DF2, all of them were too strong. RPBE's error is mostly that of NH₃ and two alkanes, which it binds too weakly or not at all. In rev-vdW-DF2, 7 differences between them of over 0.2 eV (0.61 on average) were 25% off, and 100% had the right sign. So rev-vdW-DF2 missed our pass mark (0.2 eV and 25%, with differences under 50% off and 85% right in sign). Trends between faces are barely tested. No measured case had a halogen, a precursor or a large ligand, or was on Mo or a compound.", "A random 75 early fragments were searched again, about three times as hard and from another seed. In rev-vdW-DF2 that found a state over 0.1 eV lower (3% of a mean formation energy) in 6 of them, by at most 0.8 eV. The larger ones among them had had about 50 to 65 starts on PET-MAD, where later ones have 112."], "first_starts_that_became_something_else_on_PET-MAD": {"2 F* + P*": 82, "PF* + F*": 8}, "formation_energy_eV": {"reaction": "2 HF(g) + PH3(g) → PF2* + 2.5 H2(g)", "rev-vdW-DF2": -1.6, "r²SCAN+rVV10": -1.51, "optB88-vdW": -1.74, "RPBE": -1.04, "range": "0.70 eV, 48% of their mean size (0.23 eV without RPBE)", "signs": "agree"}, "in_rev-vdW-DF2": {"bonded": "P to 2 Al", "bonds_to_the_slab_Å": {"P2–Al(s)": [2.41, 2.41]}, "own_bonds_Å": {"F1–P2": 1.63, "P2–F3": 1.63}, "bader_charge_e": -1.03, "bader_charges_e": {"F1": -0.81, "P2": 0.58, "F3": -0.81}, "work_function_eV": {"clean": 3.36, "with_it": 4.18}, "largest_move_of_a_slab_atom_Å": 0.15, "wavenumbers_cm-1": "28 79 119 155 160 341 359 698 711", "structure_Å": "F1 0.00 0.00 3.13; P2 1.00 -0.66 2.02; F3 2.02 -1.35 3.10; Al(s) 1.83 0.60 0.14; Al(s) 0.15 -1.92 0.14"}, "doubts": ["Some of these results are doubtful; see the notes after them."], "notes_on_the_results": {"doubts": ["In DFT 1 of its 2 starts didn't stay whole, and the lowest of those became 2 F* + P*, so this minimum may be a high and short-lived one, whose energy is no guide to how strongly the face binds it."]}, "run_times": ["a search for a fragment's poses with the learned potential PET-MAD (87 atoms): 642 s on 16 vCPUs (Intel Xeon).", "relaxations with a learned potential, and not DFT (87 atoms): 23 s on one shared H100.", "rev-vdW-DF2 relaxation of a slab, 3 runs (84 to 87 atoms): 28 to 263 s each on 16 vCPUs (AMD EPYC).", "rev-vdW-DF2 single point on a slab, with a search for lower electronic states, 3 runs (84 to 87 atoms): 19 to 194 s each on 16 vCPUs (AMD EPYC).", "r²SCAN+rVV10 single point on a slab, with a search for lower electronic states, 2 runs (84 to 87 atoms): 89 to 206 s each on 16 vCPUs (AMD EPYC, Intel Xeon).", "optB88-vdW single point on a slab, with a search for lower electronic states, 2 runs (84 to 87 atoms): 32 to 42 s each on 16 vCPUs (AMD EPYC).", "RPBE single point on a slab, with a search for lower electronic states, 2 runs (84 to 87 atoms): 21 to 29 s each on 16 vCPUs (AMD EPYC).", "rev-vdW-DF2 force constants of an adsorbate by finite differences in the DFT code (87 atoms): 173 s on 16 vCPUs (AMD EPYC)."]}